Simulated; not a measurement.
{"material": "amorphous Dy₀.₇La₀.₃O₁.₅ on 4H-SiC", "family": "amorphous insulators on GaN and silicon carbide", "design": {"channel": "4H-SiC", "host": "Dy", "guest": "La", "share": 0.3, "nitrogen": 0}, "what": "one periodic stack of amorphous Dy₀.₇La₀.₃O₁.₅ and 4H-SiC(0001), with two interfaces", "formula": "Dy25La11C120H24O66Si120", "method": "Quenched from the melt with the learned potential PET-MAD, and partly relaxed in r²SCAN (our DFT code) with the channel's inner planes held. The barriers use this stack's line-up, HSE06 edges for the channel, and dielectric-dependent PBE0 edges for the vibrating glass. The channel is two mirrored halves, whose backs are capped with hydrogen and face each other across a gap.", "check_against_measurements": {"summary": "Barriers for holes were compared with 18 photoemission values from three groups, mostly of simple oxides on GaN. A change of insulator within one group's values was 0.63 eV off, against 1.03 eV for predicting no change, but among the metal oxides alone it was hardly better than predicting no change. Barriers for electrons failed the same check (1.6 eV off, no better than no change), and oxynitrides, the interface's own dipole and the other properties are unchecked.", "properties": {"barrier for holes": {"bar": "missed, with an error in a change of 0.63 eV, where 0.5 was allowed and predicting no change gives 1.03", "least_change_taken_as_resolved": "0.65 eV"}}, "failed": {"barrier for electrons": "an error in a change of 1.63 eV, against a bar of 0.50 and 1.60 for predicting no change"}}, "known_limit": "Against 12 measured cases on GaN and SiC, ten of this method's conduction edges were within about 0.8 eV, as often high as low. MgO's was about 3 eV too low, and that of an oxide of Al and Ti 1.5 eV too high. So a change in the barrier for electrons between insulators was no better than predicting none. Where our DFT code holds a lanthanide's 4f shell in the core, it uses pslibrary's PAW files with an added f projector. That projector was set by agreement with VASP, so a repeat in VASP isn't wholly independent.", "caveats": ["The learned potential treated Dy as Y. DFT has Dy with its 4f shell in the core, so the edges leave out any 4f levels.", "By our own rule, a cell is partly crystallised if its cations' strongest Bragg peak is over half a perfect crystal's. Glassy ones have 0.15 to 0.4 of it, and some lie between.", "The hybrid's gaps of these glasses can miss those of real films by about 2 eV either way. Silica's is 9.9 eV against a measured 8.9 (Afanas'ev and Stesmans, 2000), and MgO's barriers on GaN are 2.3 eV for holes and 0.1 for electrons, against a measured 1.2 and 2.8 (Supardan and colleagues, 2019)."], "caution": "Some of these results are doubtful; see the notes after them.", "quench_ps": 13.8, "partly_crystallised": false, "strongest_bragg_peak_of_the_cations": 0.497, "barriers_ev": {"electrons": 0.692, "holes": 1.641}, "r2scan_gap_at_one_k_point_ev": 1.661, "largest_force_left_ev_angstrom": 0.223, "structure_from_learned_potential": {"lattice_angstrom": [[9.228, 5.328, 0.0], [-9.228, 5.328, 0.0], [0.0, 0.0, 46.844]], "sites_fractional": [["Si", 0.0098, 0.5014, 0.5859], ["Si", 0.1659, 0.8334, 0.5848], ["Si", 0.9988, 0.0041, 0.5853], ["Si", 0.1785, 0.3361, 0.5854], ["Si", 0.338, 0.6692, 0.5855], ["Si", 0.33, 0.1619, 0.5848], ["Si", 0.5078, 0.5092, 0.5861], ["Si", 0.6704, 0.8411, 0.5862], ["Si", 0.5065, 0.0059, 0.5853], ["Si", 0.6685, 0.3376, 0.5874], ["Si", 0.8365, 0.6725, 0.5813], ["Si", 0.8394, 0.1738, 0.5875], ["C", 0.1695, 0.6688, 0.5716], ["C", 0.3352, 0.999, 0.5715], ["C", 0.1679, 0.1667, 0.571], ["C", 0.3401, 0.5045, 0.5715], ["C", 0.5032, 0.8374, 0.5716], ["C", 0.501, 0.3352, 0.5732], ["C", 0.6706, 0.6732, 0.5712], ["C", 0.8348, 0.0063, 0.572], ["C", 0.6724, 0.174, 0.5727], ["C", 0.8381, 0.5018, 0.5728], ["C", 0.0032, 0.8387, 0.5709], ["C", 0.0076, 0.3357, 0.5723], ["Si", 0.1672, 0.6668, 0.5315], ["Si", 0.3337, 0.9996, 0.5314], ["Si", 0.1666, 0.1667, 0.5313], ["Si", 0.3344, 0.5007, 0.5315], ["Si", 0.5005, 0.8341, 0.5316], ["Si", 0.4999, 0.3334, 0.5321], ["Si", 0.6669, 0.6679, 0.531], ["Si", 0.8333, 0.0016, 0.5318], ["Si", 0.6678, 0.1681, 0.532], ["Si", 0.834, 0.4999, 0.5315], ["Si", 0.0005, 0.8344, 0.5308], ["Si", 0.0013, 0.3334, 0.5319], ["C", 0.1667, 0.5, 0.5179], ["C", 0.3333, 0.8333, 0.5179], ["C", 0.1667, 1.0, 0.5179], ["C", 0.3333, 0.3333, 0.5179], ["C", 0.5, 0.6667, 0.5179], ["C", 0.5, 0.1667, 0.5179], ["C", 0.6667, 0.5, 0.5179], ["C", 0.8333, 0.8333, 0.5179], ["C", 0.6667, 1.0, 0.5179], ["C", 0.8333, 0.3333, 0.5179], ["C", 0.0, 0.6667, 0.5179], ["C", 0.0, 0.1667, 0.5179], ["Si", 0.1667, 0.5, 0.4775], ["Si", 0.3333, 0.8333, 0.4775], ["Si", 0.1667, 1.0, 0.4775], ["Si", 0.3333, 0.3333, 0.4775], ["Si", 0.5, 0.6667, 0.4775], ["Si", 0.5, 0.1667, 0.4775], ["Si", 0.6667, 0.5, 0.4775], ["Si", 0.8333, 0.8333, 0.4775], ["Si", 0.6667, 1.0, 0.4775], ["Si", 0.8333, 0.3333, 0.4775], ["Si", 0.0, 0.6667, 0.4775], ["Si", 0.0, 0.1667, 0.4775], ["C", 0.1667, 0.6667, 0.464], ["C", 0.3333, 0.0, 0.464], ["C", 0.1667, 0.1667, 0.464], ["C", 0.3333, 0.5, 0.464], ["C", 0.5, 0.8333, 0.464], ["C", 0.5, 0.3333, 0.464], ["C", 0.6667, 0.6667, 0.464], ["C", 0.8333, 0.0, 0.464], ["C", 0.6667, 0.1667, 0.464], ["C", 0.8333, 0.5, 0.464], ["C", 0.0, 0.8333, 0.464], ["C", 0.0, 0.3333, 0.464], ["Si", 0.1667, 0.6667, 0.4237], ["Si", 0.3333, 0.0, 0.4237], ["Si", 0.1667, 0.1667, 0.4237], ["Si", 0.3333, 0.5, 0.4237], ["Si", 0.5, 0.8333, 0.4237], ["Si", 0.5, 0.3333, 0.4237], ["Si", 0.6667, 0.6667, 0.4237], ["Si", 0.8333, 0.0, 0.4237], ["Si", 0.6667, 0.1667, 0.4237], ["Si", 0.8333, 0.5, 0.4237], ["Si", 0.0, 0.8333, 0.4237], ["Si", 0.0, 0.3333, 0.4237], ["C", 1.0, 0.5, 0.4104], ["C", 0.1667, 0.8333, 0.4104], ["C", 0.0, 0.0, 0.4104], ["C", 0.1667, 0.3333, 0.4104], ["C", 0.3333, 0.6667, 0.4104], ["C", 0.3333, 0.1667, 0.4104], ["C", 0.5, 0.5, 0.4104], ["C", 0.6667, 0.8333, 0.4104], ["C", 0.5, 1.0, 0.4104], ["C", 0.6667, 0.3333, 0.4104], ["C", 0.8333, 0.6667, 0.4104], ["C", 0.8333, 0.1667, 0.4104], ["Si", 1.0, 0.5, 0.37], ["Si", 0.1667, 0.8333, 0.37], ["Si", 0.0, 0.0, 0.37], ["Si", 0.1667, 0.3333, 0.37], ["Si", 0.3333, 0.6667, 0.37], ["Si", 0.3333, 0.1667, 0.37], ["Si", 0.5, 0.5, 0.37], ["Si", 0.6667, 0.8333, 0.37], ["Si", 0.5, 1.0, 0.37], ["Si", 0.6667, 0.3333, 0.37], ["Si", 0.8333, 0.6667, 0.37], ["Si", 0.8333, 0.1667, 0.37], ["C", 0.1667, 0.6667, 0.3565], ["C", 0.3333, 0.0, 0.3565], ["C", 0.1667, 0.1667, 0.3565], ["C", 0.3333, 0.5, 0.3565], ["C", 0.5, 0.8333, 0.3565], ["C", 0.5, 0.3333, 0.3565], ["C", 0.6667, 0.6667, 0.3565], ["C", 0.8333, 0.0, 0.3565], ["C", 0.6667, 0.1667, 0.3565], ["C", 0.8333, 0.5, 0.3565], ["C", 0.0, 0.8333, 0.3565], ["C", 0.0, 0.3333, 0.3565], ["H", 0.1667, 0.6667, 0.3337], ["H", 0.3333, 0.0, 0.3337], ["H", 0.1667, 0.1667, 0.3337], ["H", 0.3333, 0.5, 0.3337], ["H", 0.5, 0.8333, 0.3337], ["H", 0.5, 0.3333, 0.3337], ["H", 0.6667, 0.6667, 0.3337], ["H", 0.8333, 0.0, 0.3337], ["H", 0.6667, 0.1667, 0.3337], ["H", 0.8333, 0.5, 0.3337], ["H", 0.0, 0.8333, 0.3337], ["H", 0.0, 0.3333, 0.3337], ["Si", 0.9992, 0.5058, 0.9985], ["Si", 0.1681, 0.8351, 0.9989], ["Si", 0.0066, 0.0026, 0.9989], ["Si", 0.1632, 0.3364, 0.9991], ["Si", 0.3326, 0.666, 0.999], ["Si", 0.3392, 0.1672, 0.9999], ["Si", 0.4971, 0.5011, 0.998], ["Si", 0.6696, 0.8408, 0.9993], ["Si", 0.499, 0.0007, 0.9997], ["Si", 0.6663, 0.3381, 0.004], ["Si", 0.8306, 0.6715, 0.998], ["Si", 0.8314, 0.1787, 0.9998], ["C", 0.1668, 0.6687, 0.013], ["C", 0.3335, 0.0001, 0.0137], ["C", 0.1704, 0.1702, 0.0124], ["C", 0.3321, 0.4998, 0.0129], ["C", 0.5008, 0.8352, 0.013], ["C", 0.4993, 0.3377, 0.0138], ["C", 0.6642, 0.6696, 0.0123], ["C", 0.8381, 0.0088, 0.0119], ["C", 0.6635, 0.1685, 0.0142], ["C", 0.8336, 0.5061, 0.0131], ["C", 0.9999, 0.8343, 0.0127], ["C", 0.999, 0.3392, 0.0133], ["Si", 0.1667, 0.6669, 0.0532], ["Si", 0.333, 0.9995, 0.0537], ["Si", 0.1673, 0.1671, 0.0531], ["Si", 0.3332, 0.5, 0.0532], ["Si", 0.4999, 0.8333, 0.0533], ["Si", 0.4998, 0.3344, 0.0541], ["Si", 0.666, 0.6671, 0.053], ["Si", 0.8346, 0.0018, 0.053], ["Si", 0.6661, 0.1667, 0.0543], ["Si", 0.8337, 0.5015, 0.0537], ["Si", 0.9999, 0.8334, 0.0532], ["Si", 0.0002, 0.3346, 0.0535], ["C", 0.1667, 0.5, 0.0671], ["C", 0.3333, 0.8333, 0.0671], ["C", 0.1667, 1.0, 0.0671], ["C", 0.3333, 0.3333, 0.0671], ["C", 0.5, 0.6667, 0.0671], ["C", 0.5, 0.1667, 0.0671], ["C", 0.6667, 0.5, 0.0671], ["C", 0.8333, 0.8333, 0.0671], ["C", 0.6667, 1.0, 0.0671], ["C", 0.8333, 0.3333, 0.0671], ["C", 0.0, 0.6667, 0.0671], ["C", 0.0, 0.1667, 0.0671], ["Si", 0.1667, 0.5, 0.1075], ["Si", 0.3333, 0.8333, 0.1075], ["Si", 0.1667, 1.0, 0.1075], ["Si", 0.3333, 0.3333, 0.1075], ["Si", 0.5, 0.6667, 0.1075], ["Si", 0.5, 0.1667, 0.1075], ["Si", 0.6667, 0.5, 0.1075], ["Si", 0.8333, 0.8333, 0.1075], ["Si", 0.6667, 1.0, 0.1075], ["Si", 0.8333, 0.3333, 0.1075], ["Si", 0.0, 0.6667, 0.1075], ["Si", 0.0, 0.1667, 0.1075], ["C", 0.1667, 0.6667, 0.121], ["C", 0.3333, 0.0, 0.121], ["C", 0.1667, 0.1667, 0.121], ["C", 0.3333, 0.5, 0.121], ["C", 0.5, 0.8333, 0.121], ["C", 0.5, 0.3333, 0.121], ["C", 0.6667, 0.6667, 0.121], ["C", 0.8333, 0.0, 0.121], ["C", 0.6667, 0.1667, 0.121], ["C", 0.8333, 0.5, 0.121], ["C", 0.0, 0.8333, 0.121], ["C", 0.0, 0.3333, 0.121], ["Si", 0.1667, 0.6667, 0.1613], ["Si", 0.3333, 0.0, 0.1613], ["Si", 0.1667, 0.1667, 0.1613], ["Si", 0.3333, 0.5, 0.1613], ["Si", 0.5, 0.8333, 0.1613], ["Si", 0.5, 0.3333, 0.1613], ["Si", 0.6667, 0.6667, 0.1613], ["Si", 0.8333, 0.0, 0.1613], ["Si", 0.6667, 0.1667, 0.1613], ["Si", 0.8333, 0.5, 0.1613], ["Si", 0.0, 0.8333, 0.1613], ["Si", 0.0, 0.3333, 0.1613], ["C", 1.0, 0.5, 0.1746], ["C", 0.1667, 0.8333, 0.1746], ["C", 0.0, 0.0, 0.1746], ["C", 0.1667, 0.3333, 0.1746], ["C", 0.3333, 0.6667, 0.1746], ["C", 0.3333, 0.1667, 0.1746], ["C", 0.5, 0.5, 0.1746], ["C", 0.6667, 0.8333, 0.1746], ["C", 0.5, 1.0, 0.1746], ["C", 0.6667, 0.3333, 0.1746], ["C", 0.8333, 0.6667, 0.1746], ["C", 0.8333, 0.1667, 0.1746], ["Si", 1.0, 0.5, 0.215], ["Si", 0.1667, 0.8333, 0.215], ["Si", 0.0, 0.0, 0.215], ["Si", 0.1667, 0.3333, 0.215], ["Si", 0.3333, 0.6667, 0.215], ["Si", 0.3333, 0.1667, 0.215], ["Si", 0.5, 0.5, 0.215], ["Si", 0.6667, 0.8333, 0.215], ["Si", 0.5, 1.0, 0.215], ["Si", 0.6667, 0.3333, 0.215], ["Si", 0.8333, 0.6667, 0.215], ["Si", 0.8333, 0.1667, 0.215], ["C", 0.1667, 0.6667, 0.2285], ["C", 0.3333, 0.0, 0.2285], ["C", 0.1667, 0.1667, 0.2285], ["C", 0.3333, 0.5, 0.2285], ["C", 0.5, 0.8333, 0.2285], ["C", 0.5, 0.3333, 0.2285], ["C", 0.6667, 0.6667, 0.2285], ["C", 0.8333, 0.0, 0.2285], ["C", 0.6667, 0.1667, 0.2285], ["C", 0.8333, 0.5, 0.2285], ["C", 0.0, 0.8333, 0.2285], ["C", 0.0, 0.3333, 0.2285], ["H", 0.1667, 0.6667, 0.2513], ["H", 0.3333, 0.0, 0.2513], ["H", 0.1667, 0.1667, 0.2513], ["H", 0.3333, 0.5, 0.2513], ["H", 0.5, 0.8333, 0.2513], ["H", 0.5, 0.3333, 0.2513], ["H", 0.6667, 0.6667, 0.2513], ["H", 0.8333, 0.0, 0.2513], ["H", 0.6667, 0.1667, 0.2513], ["H", 0.8333, 0.5, 0.2513], ["H", 0.0, 0.8333, 0.2513], ["H", 0.0, 0.3333, 0.2513], ["Dy", 0.2218, 0.5114, 0.7696], ["O", 0.1676, 0.0466, 0.741], ["O", 0.2192, 0.1833, 0.8582], ["La", 0.8311, 0.0574, 0.8002], ["O", 0.0446, 0.2211, 0.9113], ["O", 0.4984, 0.5505, 0.8482], ["La", 0.5891, 0.9143, 0.8781], ["Dy", 0.1377, 0.9963, 0.6495], ["O", 0.7693, 0.6514, 0.9051], ["Dy", 0.0513, 0.336, 0.65], ["O", 0.1345, 0.9953, 0.9055], ["O", 0.3927, 0.6407, 0.7317], ["O", 0.4924, 0.4919, 0.963], ["O", 0.134, 0.6996, 0.9115], ["O", 0.3495, 0.8996, 0.7352], ["O", 0.271, 0.6211, 0.8123], ["O", 0.8423, 0.4432, 0.6811], ["O", 0.5816, 0.2143, 0.8534], ["O", 0.4813, 0.1848, 0.6696], ["O", 0.4051, 0.4818, 0.7838], ["Dy", 0.8744, 0.0595, 0.9424], ["O", 0.7318, 0.8443, 0.7024], ["O", 0.6756, 0.3557, 0.6226], ["O", 0.333, 0.6621, 0.9647], ["O", 0.9058, 0.2038, 0.6868], ["Dy", 0.2591, 0.7083, 0.7061], ["La", 0.6792, 0.1691, 0.6628], ["Dy", 0.4975, 0.0601, 0.8189], ["O", 0.8552, 0.5292, 0.8386], ["Dy", 0.3477, 0.8229, 0.9353], ["O", 0.7873, 0.0272, 0.7501], ["La", 0.8292, 0.6188, 0.7919], ["O", 0.5033, 0.0055, 0.9651], ["O", 0.9941, 0.9985, 0.6195], ["Dy", 0.8404, 0.3226, 0.8561], ["O", 0.0703, 0.7498, 0.7994], ["Dy", 0.1381, 0.6838, 0.8391], ["O", 0.4828, 0.0204, 0.9067], ["Dy", 0.0041, 0.7851, 0.9305], ["O", 0.4399, 0.3075, 0.7324], ["O", 0.316, 0.9093, 0.8491], ["Dy", 0.3442, 0.0849, 0.8787], ["O", 0.3346, 0.67, 0.6198], ["Dy", 0.6228, 0.6809, 0.9342], ["O", 0.8353, 0.7117, 0.6656], ["Dy", 0.0011, 0.0659, 0.8786], ["Dy", 0.3628, 0.0891, 0.7087], ["O", 0.8243, 0.6769, 0.9635], ["O", 0.8154, 0.1947, 0.9651], ["O", 0.1044, 0.6029, 0.7407], ["O", 0.4748, 0.7351, 0.9091], ["Dy", 0.9538, 0.3895, 0.7169], ["Dy", 0.6145, 0.2332, 0.7565], ["La", 0.9541, 0.0393, 0.7196], ["Dy", 0.3488, 0.8435, 0.6441], ["O", 0.8809, 0.1376, 0.8493], ["O", 0.8085, 0.3396, 0.9021], ["Dy", 0.4305, 0.3339, 0.6479], ["Dy", 0.1379, 0.8353, 0.7569], ["O", 0.9859, 0.5087, 0.9642], ["O", 0.1741, 0.838, 0.9642], ["O", 0.4815, 0.8344, 0.6793], ["O", 0.3134, 0.1427, 0.6194], ["O", 0.1294, 0.3251, 0.7374], ["O", 0.7092, 0.1864, 0.7946], ["O", 0.0179, 0.0028, 0.9637], ["La", 0.6126, 0.2287, 0.9366], ["O", 0.8484, 0.1915, 0.6222], ["O", 0.1481, 0.3327, 0.9646], ["O", 0.5174, 0.5156, 0.6807], ["O", 0.7523, 0.7766, 0.8009], ["O", 0.6848, 0.8574, 0.9643], ["O", 0.0143, 0.4984, 0.621], ["La", 0.267, 0.255, 0.9339], ["O", 0.1546, 0.8304, 0.6199], ["La", 0.7534, 0.5938, 0.7118], ["O", 0.9118, 0.7533, 0.7447], ["Dy", 0.6308, 0.7354, 0.6602], ["O", 0.5871, 0.9082, 0.8247], ["O", 0.6704, 0.8442, 0.6203], ["Dy", 0.8655, 0.5595, 0.6417], ["O", 0.2211, 0.8824, 0.6792], ["O", 0.4154, 0.1441, 0.7853], ["O", 0.5131, 0.0161, 0.62], ["Dy", 0.5238, 0.6808, 0.8118], ["Dy", 0.2897, 0.2422, 0.771], ["O", 0.0801, 0.4707, 0.8613], ["La", 0.2276, 0.3881, 0.8393], ["O", 0.6055, 0.1227, 0.7165], ["Dy", 0.5819, 0.8984, 0.7247], ["O", 0.7885, 0.9389, 0.9034], ["O", 0.5288, 0.5275, 0.6204], ["O", 0.2237, 0.2054, 0.6772], ["O", 0.2005, 0.3355, 0.6198], ["O", 0.7893, 0.4392, 0.745], ["Dy", 0.3247, 0.4197, 0.7089], ["O", 0.4758, 0.2973, 0.9059], ["La", 0.0483, 0.4559, 0.9219], ["La", 0.6469, 0.48, 0.8716], ["O", 0.1611, 0.4908, 0.6856], ["O", 0.3663, 0.1736, 0.9656], ["O", 0.1164, 0.2749, 0.7968]]}, "structure_after_r2scan": {"lattice_angstrom": [[9.228, 5.328, 0.0], [-9.228, 5.328, 0.0], [0.0, 0.0, 46.844]], "sites_fractional": [["Si", 0.0094, 0.5, 0.5868], ["Si", 0.1661, 0.8313, 0.5842], ["Si", 0.9984, 0.005, 0.5864], ["Si", 0.1774, 0.3351, 0.5854], ["Si", 0.3369, 0.6658, 0.5851], ["Si", 0.3268, 0.1588, 0.5835], ["Si", 0.5039, 0.5042, 0.5858], ["Si", 0.6687, 0.8384, 0.5868], ["Si", 0.5029, 0.0011, 0.5849], ["Si", 0.6603, 0.3296, 0.5871], ["Si", 0.8341, 0.6695, 0.5772], ["Si", 0.8351, 0.1701, 0.5875], ["C", 0.1682, 0.6662, 0.5716], ["C", 0.334, 0.9969, 0.5709], ["C", 0.1651, 0.165, 0.5707], ["C", 0.3387, 0.5022, 0.5712], ["C", 0.5023, 0.8345, 0.5717], ["C", 0.4979, 0.3324, 0.5726], ["C", 0.668, 0.6701, 0.5714], ["C", 0.8332, 0.0033, 0.5726], ["C", 0.669, 0.1701, 0.5726], ["C", 0.8343, 0.4992, 0.5742], ["C", 0.0011, 0.837, 0.5716], ["C", 0.0048, 0.3335, 0.5729], ["Si", 0.1676, 0.6662, 0.5315], ["Si", 0.3338, 0.9989, 0.5311], ["Si", 0.1656, 0.1666, 0.5312], ["Si", 0.3341, 0.5, 0.5314], ["Si", 0.5006, 0.8339, 0.5317], ["Si", 0.4989, 0.3325, 0.5318], ["Si", 0.6659, 0.6676, 0.5306], ["Si", 0.8333, 0.0015, 0.5321], ["Si", 0.6668, 0.1669, 0.532], ["Si", 0.8334, 0.499, 0.5311], ["Si", 0.0006, 0.8351, 0.5305], ["Si", 0.0015, 0.3331, 0.5322], ["C", 0.1667, 0.5, 0.5179], ["C", 0.3333, 0.8333, 0.5179], ["C", 0.1667, 1.0, 0.5179], ["C", 0.3333, 0.3333, 0.5179], ["C", 0.5, 0.6667, 0.5179], ["C", 0.5, 0.1667, 0.5179], ["C", 0.6667, 0.5, 0.5179], ["C", 0.8333, 0.8333, 0.5179], ["C", 0.6667, 1.0, 0.5179], ["C", 0.8333, 0.3333, 0.5179], ["C", 0.0, 0.6667, 0.5179], ["C", 0.0, 0.1667, 0.5179], ["Si", 0.1667, 0.5, 0.4775], ["Si", 0.3333, 0.8333, 0.4775], ["Si", 0.1667, 1.0, 0.4775], ["Si", 0.3333, 0.3333, 0.4775], ["Si", 0.5, 0.6667, 0.4775], ["Si", 0.5, 0.1667, 0.4775], ["Si", 0.6667, 0.5, 0.4775], ["Si", 0.8333, 0.8333, 0.4775], ["Si", 0.6667, 1.0, 0.4775], ["Si", 0.8333, 0.3333, 0.4775], ["Si", 0.0, 0.6667, 0.4775], ["Si", 0.0, 0.1667, 0.4775], ["C", 0.1667, 0.6667, 0.464], ["C", 0.3333, 0.0, 0.464], ["C", 0.1667, 0.1667, 0.464], ["C", 0.3333, 0.5, 0.464], ["C", 0.5, 0.8333, 0.464], ["C", 0.5, 0.3333, 0.464], ["C", 0.6667, 0.6667, 0.464], ["C", 0.8333, 0.0, 0.464], ["C", 0.6667, 0.1667, 0.464], ["C", 0.8333, 0.5, 0.464], ["C", 0.0, 0.8333, 0.464], ["C", 0.0, 0.3333, 0.464], ["Si", 0.1667, 0.6667, 0.4237], ["Si", 0.3333, 0.0, 0.4237], ["Si", 0.1667, 0.1667, 0.4237], ["Si", 0.3333, 0.5, 0.4237], ["Si", 0.5, 0.8333, 0.4237], ["Si", 0.5, 0.3333, 0.4237], ["Si", 0.6667, 0.6667, 0.4237], ["Si", 0.8333, 0.0, 0.4237], ["Si", 0.6667, 0.1667, 0.4237], ["Si", 0.8333, 0.5, 0.4237], ["Si", 0.0, 0.8333, 0.4237], ["Si", 0.0, 0.3333, 0.4237], ["C", 1.0, 0.5, 0.4104], ["C", 0.1667, 0.8333, 0.4104], ["C", 0.0, 0.0, 0.4104], ["C", 0.1667, 0.3333, 0.4104], ["C", 0.3333, 0.6667, 0.4104], ["C", 0.3333, 0.1667, 0.4104], ["C", 0.5, 0.5, 0.4104], ["C", 0.6667, 0.8333, 0.4104], ["C", 0.5, 1.0, 0.4104], ["C", 0.6667, 0.3333, 0.4104], ["C", 0.8333, 0.6667, 0.4104], ["C", 0.8333, 0.1667, 0.4104], ["Si", 1.0, 0.5, 0.37], ["Si", 0.1667, 0.8333, 0.37], ["Si", 0.0, 0.0, 0.37], ["Si", 0.1667, 0.3333, 0.37], ["Si", 0.3333, 0.6667, 0.37], ["Si", 0.3333, 0.1667, 0.37], ["Si", 0.5, 0.5, 0.37], ["Si", 0.6667, 0.8333, 0.37], ["Si", 0.5, 1.0, 0.37], ["Si", 0.6667, 0.3333, 0.37], ["Si", 0.8333, 0.6667, 0.37], ["Si", 0.8333, 0.1667, 0.37], ["C", 0.1667, 0.6667, 0.3565], ["C", 0.3333, 0.0, 0.3565], ["C", 0.1667, 0.1667, 0.3565], ["C", 0.3333, 0.5, 0.3565], ["C", 0.5, 0.8333, 0.3565], ["C", 0.5, 0.3333, 0.3565], ["C", 0.6667, 0.6667, 0.3565], ["C", 0.8333, 0.0, 0.3565], ["C", 0.6667, 0.1667, 0.3565], ["C", 0.8333, 0.5, 0.3565], ["C", 0.0, 0.8333, 0.3565], ["C", 0.0, 0.3333, 0.3565], ["H", 0.1667, 0.6667, 0.3337], ["H", 0.3333, 0.0, 0.3337], ["H", 0.1667, 0.1667, 0.3337], ["H", 0.3333, 0.5, 0.3337], ["H", 0.5, 0.8333, 0.3337], ["H", 0.5, 0.3333, 0.3337], ["H", 0.6667, 0.6667, 0.3337], ["H", 0.8333, 0.0, 0.3337], ["H", 0.6667, 0.1667, 0.3337], ["H", 0.8333, 0.5, 0.3337], ["H", 0.0, 0.8333, 0.3337], ["H", 0.0, 0.3333, 0.3337], ["Si", 0.9976, 0.5017, 0.9983], ["Si", 0.1646, 0.8292, 0.9983], ["Si", 0.0062, 0.0006, 0.9995], ["Si", 0.1637, 0.334, 0.9986], ["Si", 0.3313, 0.661, 0.0001], ["Si", 0.3384, 0.1628, 0.0004], ["Si", 0.4958, 0.4977, 0.9987], ["Si", 0.6631, 0.8315, 0.0001], ["Si", 0.4928, 0.9911, 0.9994], ["Si", 0.6655, 0.3354, 0.0085], ["Si", 0.828, 0.6701, 0.9986], ["Si", 0.8313, 0.1747, 0.9991], ["C", 0.1646, 0.6646, 0.0129], ["C", 0.3304, 0.9947, 0.0135], ["C", 0.1706, 0.1684, 0.0125], ["C", 0.3307, 0.4955, 0.0135], ["C", 0.4983, 0.8309, 0.0138], ["C", 0.4985, 0.3338, 0.0143], ["C", 0.6624, 0.6651, 0.0133], ["C", 0.8347, 0.004, 0.0114], ["C", 0.6615, 0.1645, 0.0131], ["C", 0.8324, 0.5036, 0.0131], ["C", 0.9988, 0.8316, 0.0127], ["C", 0.9979, 0.3355, 0.0128], ["Si", 0.1664, 0.6661, 0.0531], ["Si", 0.3318, 0.9977, 0.0535], ["Si", 0.1674, 0.1668, 0.0531], ["Si", 0.3328, 0.4992, 0.0533], ["Si", 0.499, 0.8323, 0.0536], ["Si", 0.499, 0.3338, 0.0547], ["Si", 0.6655, 0.6665, 0.0533], ["Si", 0.8343, 0.0011, 0.0528], ["Si", 0.6655, 0.1653, 0.0544], ["Si", 0.8341, 0.5017, 0.0543], ["Si", 0.9999, 0.8332, 0.0531], ["Si", 0.0005, 0.3341, 0.0531], ["C", 0.1667, 0.5, 0.0671], ["C", 0.3333, 0.8333, 0.0671], ["C", 0.1667, 1.0, 0.0671], ["C", 0.3333, 0.3333, 0.0671], ["C", 0.5, 0.6667, 0.0671], ["C", 0.5, 0.1667, 0.0671], ["C", 0.6667, 0.5, 0.0671], ["C", 0.8333, 0.8333, 0.0671], ["C", 0.6667, 1.0, 0.0671], ["C", 0.8333, 0.3333, 0.0671], ["C", 0.0, 0.6667, 0.0671], ["C", 0.0, 0.1667, 0.0671], ["Si", 0.1667, 0.5, 0.1075], ["Si", 0.3333, 0.8333, 0.1075], ["Si", 0.1667, 1.0, 0.1075], ["Si", 0.3333, 0.3333, 0.1075], ["Si", 0.5, 0.6667, 0.1075], ["Si", 0.5, 0.1667, 0.1075], ["Si", 0.6667, 0.5, 0.1075], ["Si", 0.8333, 0.8333, 0.1075], ["Si", 0.6667, 1.0, 0.1075], ["Si", 0.8333, 0.3333, 0.1075], ["Si", 0.0, 0.6667, 0.1075], ["Si", 0.0, 0.1667, 0.1075], ["C", 0.1667, 0.6667, 0.121], ["C", 0.3333, 0.0, 0.121], ["C", 0.1667, 0.1667, 0.121], ["C", 0.3333, 0.5, 0.121], ["C", 0.5, 0.8333, 0.121], ["C", 0.5, 0.3333, 0.121], ["C", 0.6667, 0.6667, 0.121], ["C", 0.8333, 0.0, 0.121], ["C", 0.6667, 0.1667, 0.121], ["C", 0.8333, 0.5, 0.121], ["C", 0.0, 0.8333, 0.121], ["C", 0.0, 0.3333, 0.121], ["Si", 0.1667, 0.6667, 0.1613], ["Si", 0.3333, 0.0, 0.1613], ["Si", 0.1667, 0.1667, 0.1613], ["Si", 0.3333, 0.5, 0.1613], ["Si", 0.5, 0.8333, 0.1613], ["Si", 0.5, 0.3333, 0.1613], ["Si", 0.6667, 0.6667, 0.1613], ["Si", 0.8333, 0.0, 0.1613], ["Si", 0.6667, 0.1667, 0.1613], ["Si", 0.8333, 0.5, 0.1613], ["Si", 0.0, 0.8333, 0.1613], ["Si", 0.0, 0.3333, 0.1613], ["C", 1.0, 0.5, 0.1746], ["C", 0.1667, 0.8333, 0.1746], ["C", 0.0, 0.0, 0.1746], ["C", 0.1667, 0.3333, 0.1746], ["C", 0.3333, 0.6667, 0.1746], ["C", 0.3333, 0.1667, 0.1746], ["C", 0.5, 0.5, 0.1746], ["C", 0.6667, 0.8333, 0.1746], ["C", 0.5, 1.0, 0.1746], ["C", 0.6667, 0.3333, 0.1746], ["C", 0.8333, 0.6667, 0.1746], ["C", 0.8333, 0.1667, 0.1746], ["Si", 1.0, 0.5, 0.215], ["Si", 0.1667, 0.8333, 0.215], ["Si", 0.0, 0.0, 0.215], ["Si", 0.1667, 0.3333, 0.215], ["Si", 0.3333, 0.6667, 0.215], ["Si", 0.3333, 0.1667, 0.215], ["Si", 0.5, 0.5, 0.215], ["Si", 0.6667, 0.8333, 0.215], ["Si", 0.5, 1.0, 0.215], ["Si", 0.6667, 0.3333, 0.215], ["Si", 0.8333, 0.6667, 0.215], ["Si", 0.8333, 0.1667, 0.215], ["C", 0.1667, 0.6667, 0.2285], ["C", 0.3333, 0.0, 0.2285], ["C", 0.1667, 0.1667, 0.2285], ["C", 0.3333, 0.5, 0.2285], ["C", 0.5, 0.8333, 0.2285], ["C", 0.5, 0.3333, 0.2285], ["C", 0.6667, 0.6667, 0.2285], ["C", 0.8333, 0.0, 0.2285], ["C", 0.6667, 0.1667, 0.2285], ["C", 0.8333, 0.5, 0.2285], ["C", 0.0, 0.8333, 0.2285], ["C", 0.0, 0.3333, 0.2285], ["H", 0.1667, 0.6667, 0.2513], ["H", 0.3333, 0.0, 0.2513], ["H", 0.1667, 0.1667, 0.2513], ["H", 0.3333, 0.5, 0.2513], ["H", 0.5, 0.8333, 0.2513], ["H", 0.5, 0.3333, 0.2513], ["H", 0.6667, 0.6667, 0.2513], ["H", 0.8333, 0.0, 0.2513], ["H", 0.6667, 0.1667, 0.2513], ["H", 0.8333, 0.5, 0.2513], ["H", 0.0, 0.8333, 0.2513], ["H", 0.0, 0.3333, 0.2513], ["Dy", 0.2017, 0.4916, 0.7648], ["O", 0.1315, 0.9947, 0.739], ["O", 0.1868, 0.1369, 0.86], ["La", 0.801, 0.9853, 0.8036], ["O", 0.0162, 0.1763, 0.9121], ["O", 0.4559, 0.4874, 0.8471], ["La", 0.5795, 0.8864, 0.8785], ["Dy", 0.1513, 0.9912, 0.6496], ["O", 0.7448, 0.5949, 0.906], ["Dy", 0.0321, 0.2633, 0.6511], ["O", 0.1066, 0.9424, 0.9061], ["O", 0.3562, 0.5977, 0.7297], ["O", 0.4941, 0.4828, 0.9643], ["O", 0.1136, 0.6453, 0.9117], ["O", 0.3142, 0.8428, 0.734], ["O", 0.2473, 0.5921, 0.8076], ["O", 0.7955, 0.3912, 0.6814], ["O", 0.5355, 0.153, 0.8527], ["O", 0.4178, 0.1259, 0.6679], ["O", 0.3413, 0.4135, 0.7855], ["Dy", 0.8495, 0.0227, 0.9443], ["O", 0.6972, 0.7994, 0.7042], ["O", 0.6559, 0.336, 0.6227], ["O", 0.3347, 0.6515, 0.9662], ["O", 0.8667, 0.1481, 0.6877], ["Dy", 0.2213, 0.665, 0.7012], ["La", 0.6506, 0.1392, 0.6627], ["Dy", 0.4603, 0.0014, 0.8186], ["O", 0.8056, 0.4725, 0.8367], ["Dy", 0.3269, 0.7857, 0.9345], ["O", 0.7263, 0.9971, 0.7526], ["La", 0.7836, 0.5556, 0.7907], ["O", 0.4924, 0.9835, 0.9648], ["O", 0.0006, 0.0067, 0.621], ["Dy", 0.7992, 0.2628, 0.8503], ["O", 0.0276, 0.6891, 0.7958], ["Dy", 0.1058, 0.6324, 0.8346], ["O", 0.4548, 0.9799, 0.906], ["Dy", 0.9837, 0.7322, 0.93], ["O", 0.3831, 0.2654, 0.729], ["O", 0.2705, 0.861, 0.8462], ["Dy", 0.3105, 0.035, 0.8776], ["O", 0.337, 0.6635, 0.6195], ["Dy", 0.6145, 0.6592, 0.9335], ["O", 0.7873, 0.6569, 0.6659], ["Dy", 0.9732, 0.0154, 0.8806], ["Dy", 0.3461, 0.0487, 0.7117], ["O", 0.8194, 0.6754, 0.9642], ["O", 0.815, 0.1868, 0.964], ["O", 0.0677, 0.5632, 0.736], ["O", 0.461, 0.7052, 0.909], ["Dy", 0.9235, 0.3447, 0.7154], ["Dy", 0.6301, 0.1602, 0.7602], ["La", 0.9067, 0.9892, 0.7234], ["Dy", 0.3366, 0.8287, 0.6431], ["O", 0.8338, 0.0629, 0.8521], ["O", 0.7766, 0.283, 0.899], ["Dy", 0.4127, 0.3207, 0.6462], ["Dy", 0.0907, 0.7761, 0.7533], ["O", 0.976, 0.5029, 0.9641], ["O", 0.1647, 0.8226, 0.9635], ["O", 0.4537, 0.7966, 0.6783], ["O", 0.309, 0.136, 0.6177], ["O", 0.0869, 0.2894, 0.7382], ["O", 0.7039, 0.1469, 0.8042], ["O", 0.0198, 0.0057, 0.9644], ["La", 0.5815, 0.1868, 0.9339], ["O", 0.836, 0.1802, 0.6225], ["O", 0.1491, 0.3277, 0.9638], ["O", 0.4815, 0.4833, 0.681], ["O", 0.704, 0.7164, 0.7997], ["O", 0.6674, 0.8334, 0.9652], ["O", 0.0103, 0.4982, 0.6214], ["La", 0.2362, 0.2087, 0.9346], ["O", 0.1545, 0.8291, 0.619], ["La", 0.7042, 0.5418, 0.7113], ["O", 0.8648, 0.7021, 0.7432], ["Dy", 0.6031, 0.7023, 0.6588], ["O", 0.5476, 0.8507, 0.8267], ["O", 0.6685, 0.8337, 0.621], ["Dy", 0.8436, 0.5184, 0.6438], ["O", 0.1891, 0.8383, 0.679], ["O", 0.4167, 0.1015, 0.7799], ["O", 0.5049, 0.0035, 0.6198], ["Dy", 0.4787, 0.6246, 0.8127], ["Dy", 0.2616, 0.1855, 0.7698], ["O", 0.038, 0.4068, 0.8504], ["La", 0.1866, 0.3172, 0.8338], ["O", 0.5696, 0.0778, 0.7146], ["Dy", 0.5358, 0.847, 0.7235], ["O", 0.7679, 0.886, 0.9069], ["O", 0.5258, 0.5186, 0.6203], ["O", 0.1862, 0.1979, 0.6721], ["O", 0.2044, 0.3357, 0.6196], ["O", 0.7555, 0.3789, 0.7475], ["Dy", 0.2811, 0.3722, 0.7071], ["O", 0.4391, 0.2476, 0.9051], ["La", 0.0069, 0.4009, 0.9236], ["La", 0.6131, 0.4297, 0.8715], ["O", 0.1143, 0.4389, 0.6841], ["O", 0.3712, 0.1689, 0.9663], ["O", 0.0652, 0.1463, 0.7974]]}, "definitions": "The barrier for holes is the channel's valence edge less the insulator's, and that for electrons is the insulator's conduction edge less the channel's. By our own rule, the glass's valence edge passes over one filled level for every 20 anions, which in oxides usually puts it 0.2 to 0.7 eV under the highest, and with nitrogen can put it further. Its conduction edge passes over up to as many empty levels that are spread over fewer than ten atoms.", "notes_on_the_results": {"caveats": ["Half or more of this design's stacks partly crystallised, so its mean barriers aren't those of a wholly amorphous insulator."]}, "run_times": ["r²SCAN and HSE06 on the channel's crystal in our DFT code (8 atoms): 8 s on 16 vCPUs (Intel Xeon).", "melt, quench and vibrations of the glass with PET-MAD, 6 runs (100 atoms): 828 to 2,396 s each on 4 vCPUs (AMD EPYC, Intel Xeon).", "r²SCAN relaxation of the glass in our DFT code, 6 runs (100 atoms): 415 to 586 s each on 16 vCPUs (AMD EPYC, Intel Xeon).", "levels of the glass in our DFT code, once with HSE06 and twice with dielectric-dependent PBE0, 6 runs (100 atoms): 268 to 704 s each on 16 vCPUs (AMD EPYC, Intel Xeon).", "melt and quench of the insulator on the channel with PET-MAD, 10 runs (270 atoms): 791 to 1,910 s each on 16 vCPUs (AMD EPYC, Intel Xeon).", "r²SCAN relaxation of the stack in our DFT code, 10 runs (366 atoms): 298 to 486 s each on 16 vCPUs (AMD EPYC, Intel Xeon)."]}